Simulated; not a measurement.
{"formula": "Pb4Zr3TiO12", "space_group": "I4mm", "property": "vacancy", "of": {"defect": "Pb vacancy", "charge": 0}, "method": {"name": "r²SCAN supercell, relaxed in a fixed cell", "program": "dft", "known_error": "In 25 pure metals the vacancy's energy was 0.3 eV from the measured one on average and up to 1.1 eV off, and five vacancies other than O's in compounds with a gap were 0.2 to 1.1 eV too low; no alloy or metallic compound was checked, and of magnetic compounds only two oxides, whose O vacancies were 0.3 and 0.9 eV too high."}, "notes": ["Only the neutral defect was calculated, though in a crystal with a gap a charged one may cost less.", "The values leave out spin–orbit coupling.", "The remaining notes are on the crystal's structure and ground state.", "The gap in r²SCAN is typically 20 to 30% too narrow, by our tests.", "With spin–orbit coupling a gap in r²SCAN is usually too narrow, so it needn't be nearer the real one than the gap without."], "structure": {"cell": {"a": 8.148, "c": 8.56}, "sites": [["Pb", "8c", 0.2385, 0.2385, 0], ["Zr", "2a", 0, 0, 0.2901], ["Zr", "4b", 0, 0.5, 0.2836], ["Ti", "2a", 0, 0, 0.774], ["O", "2a", 0, 0, 0.0598], ["O", "2a", 0, 0, 0.57], ["O", "4b", 0, 0.5, 0.0535], ["O", "8d", 0.2405, 0, 0.8204], ["O", "8d", 0.2511, 0, 0.3276]], "relaxed_in": "r²SCAN", "starting_structure": "an ordered model of a disordered alloy, made by putting other elements into a structure from the Materials Project or the Crystallography Open Database and relaxing it with the learned potential PET-OMat"}, "values": {"formation_energy_with_its_atom_put_in_its_element_eV": null, "element_as": null, "change_of_net_moment_muB": null}, "ground_state": {"method": "r²SCAN", "program": "dft", "energy_above_hull_meV_per_atom": 40, "magnetic_order": "none"}, "notes_on_the_results": {"notes": ["Its energy isn't settled. Of the 41 atoms over 5.2 Å away, it moves 1 by more than the 0.5 Å that is allowed. The largest such move is O's 0.86 Å, so the supercell may be too small for it, or the crystal unstable. The crystal itself has a lower form, into which the defect lets it relax. With the atom put back, the supercell of 80 atoms relaxes to 3 meV per atom under the crystal, or 0.23 eV in all. There Pb has moved furthest, by 0.29 Å, and to within 0.1 Å the space group is Cm. In a supercell of 80 atoms that repeats every 11.5 Å, the calculation gave 4.20 eV for the vacancy, against fcc Pb (space group Fm-3m). The vacancy is set against the supercell relaxed without it, which lies 0.23 eV under the undistorted crystal. A lone vacancy's energy in this crystal may be very different, so nothing here counts as a value. A learned potential (PET-OMat) gave DFT its first guess. Four further starting structures for DFT had a new bond between two of the vacancy's anions. Those gave no clearly lower form.", "The remaining notes are on the crystal's structure and ground state.", "Another structure of this formula, one from the Materials Project in space group Pm, lies 9 meV per atom below the crystal."]}, "run_times": {"this_property": ["The learned potential PET-OMat, relaxations of a supercell with a vacancy (79 atoms, 1 defect position): 2.0 min on 16 vCPUs (AMD EPYC).", "r²SCAN relaxation in a fixed cell, 9 runs (2×2×2 k-mesh): from 66 s (79 atoms, 10 steps) to 2.5 min (79 atoms, 16 steps) on 16 vCPUs (AMD EPYC), summing to 16 min.", "r²SCAN single point, 21 runs: from 28 s (79 atoms, 2×2×2 k-mesh) to 73 s (79 atoms, 2×2×2 k-mesh, spin-polarised) on 16 vCPUs (AMD EPYC), summing to 18 min.", "r²SCAN single point, 2 runs (20 atoms): 7 s (32 k-points) and 19 s (4×4×4 k-mesh) on 4 vCPUs (AMD EPYC).", "Together these used 9.8 vCPU-hours.", "Its runs, timed or not, include those on the perfect crystal, but not any shared ones behind its element's energy."]}}